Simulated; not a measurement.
{"material": "amorphous C₇₄H₂₆ at 2.630 g/cm³", "family": "covalent amorphous films", "design": {"base": "C", "second": "H", "second_percent": 26, "third": null, "third_percent": 0, "fourth": null, "fourth_percent": 0, "packing": 91}, "nominal_atomic_percent": {"C": 74.0, "H": 26.0}, "method": "One cell of this glass, which learned potentials quenched from the melt and DFT then relaxed. One cell's values scatter about the glass's. Springs hindered gas molecules from forming while it was hot, and where there is Si they also hinder any O from bonding to C or H. The density is an input. So fast a quench leaves far more dangling bonds than a real film has, and the composition may really crystallise or unmix. VASP then calculated the cells in r²SCAN+rVV10 at one k-point, without spin. A cell counts as relaxed if no force is over 0.15 eV/Å. A learned potential proposes how the ions follow a strain or a field, and directions in which it slides are pinned. That can leave one cell's modulus a fifth too high. The moduli are Voigt's averages, an upper bound. Neighbours are counted within 0.4 Å of the sum of their covalent radii but not across four-membered rings, and their means are over the atoms other than hydrogen. The mean bond length averages each kind of bond's median, and leaves out bonds to hydrogen. The formation energy is from the elements' crystals and molecules, whose runs had their own cutoff and k-meshes, with no correction. The electrons' responses are plain r²SCAN's. The spectrum is of independent electrons on a finer mesh, with the empty bands raised by HSE06's shift. The index is at 633 nm, from ε∞ in a finite field, with that spectrum's dispersion. A defect's absorption can pull a cell's index below √ε∞.", "check_against_measurements": {"summary": "Against measurements on deposited films, at their measured densities, this method's mean error, and its root-mean-square error in a change, were: Young's modulus 15% high and 31% (9 cases, and 4 with no value); index 31% high and 76% (10 cases, and 7 with no value); dielectric constant κ 4% low and 23% (13 cases, and 1 with no value). Over amorphous materials of all sorts, they were 1% high and 2% for 50 bond lengths, and 1% high and 13% for 53 coordination numbers. The index did no better than predicting no change. No formation energy or thermal conductivity was compared.", "properties": {"Young's modulus": {"bar": "missed, with an error in a change of 31%, against a bar of 22% and 143% for predicting no change", "least_change_taken_as_resolved": "37%"}, "dielectric constant κ": {"bar": "missed, with an error in a change of 23%, against a bar of 15% and 40% for predicting no change", "least_change_taken_as_resolved": "27%"}, "mean bond length": {"bar": "missed, with an error in a change of 2.7% among films, against a bar of 2% and 22% for predicting no change", "least_change_taken_as_resolved": "4%"}, "mean coordination number": {"bar": "missed, with an error in a change of 13% (15% among films), against a bar of 10% and 69% for predicting no change", "least_change_taken_as_resolved": "17%"}}, "failed": {"refractive index": "an error in a change of 76%, against a bar of 3.5% and 18% for predicting no change"}}, "atoms_in_the_cell": {"C": 91, "H": 32}, "density_g_per_cm3": 2.63, "youngs_modulus_gpa": 447.821, "mean_coordination": 3.692, "mean_bond_length_angstrom": 1.519, "formation_energy_ev_per_atom": 0.363, "pressure_gpa": 17.197, "bulk_modulus_gpa": 273.538, "shear_modulus_gpa": 182.465, "hse06_gap_between_levels_at_gamma_ev": 0.395, "failures": ["It gave no response to a field. Its gap in r²SCAN is under 0.25 eV, which is too narrow for a finite field."], "structure_from_the_learned_potential": {"cubic_cell_side_angstrom": 8.923, "positions_angstrom": {"C": [[6.133, 2.629, 6.662], [4.901, 1.183, 4.975], [0.377, 0.879, 5.584], [5.098, 1.201, 8.676], [5.18, 3.578, 8.838], [3.462, 7.774, 3.297], [8.007, 7.889, 1.92], [1.74, 6.19, 3.244], [5.297, 5.477, 4.158], [8.351, 3.174, 6.212], [2.743, 6.094, 0.428], [5.378, 8.876, 4.455], [2.187, 3.887, 3.502], [3.865, 2.004, 4.599], [7.553, 6.4, 3.952], [2.721, 8.787, 2.49], [6.15, 5.272, 1.829], [0.866, 7.347, 3.404], [7.762, 1.203, 7.575], [8.91, 6.872, 8.865], [5.059, 4.737, 6.515], [6.297, 3.294, 3.246], [0.931, 7.694, 0.476], [8.781, 1.096, 0.87], [6.621, 5.985, 0.517], [6.624, 2.011, 3.287], [8.894, 3.538, 0.153], [4.159, 3.692, 1.033], [4.13, 5.984, 0.718], [5.081, 5.917, 5.663], [6.978, 8.908, 4.084], [5.011, 2.481, 7.789], [6.702, 3.903, 1.95], [6.94, 4.957, 8.27], [8.469, 2.101, 5.074], [6.176, 3.965, 5.857], [3.089, 6.454, 3.242], [2.29, 7.43, 0.484], [3.725, 2.728, 7.096], [3.853, 3.894, 6.158], [6.259, 1.04, 2.161], [2.472, 1.791, 4.595], [5.153, 6.281, 8.664], [7.005, 8.318, 8.85], [7.21, 7.647, 4.896], [7.618, 4.507, 5.905], [2.358, 6.771, 6.629], [7.502, 3.545, 8.58], [3.734, 0.593, 0.108], [6.882, 8.622, 2.6], [4.525, 8.859, 7.879], [0.344, 8.707, 1.467], [4.596, 5.08, 1.73], [3.253, 8.419, 1.068], [0.147, 0.737, 7.056], [5.449, 4.868, 7.981], [1.228, 8.674, 2.693], [7.491, 2.638, 7.31], [2.725, 3.597, 0.501], [1.664, 2.733, 4.053], [4.215, 3.426, 4.672], [7.141, 1.43, 4.593], [1.973, 2.347, 1.079], [0.218, 2.861, 3.984], [5.646, 3.97, 4.423], [7.538, 0.817, 0.081], [7.614, 7.159, 0.6], [8.06, 5.118, 4.59], [0.496, 2.337, 0.79], [0.182, 5.793, 7.842], [2.538, 1.468, 8.846], [0.047, 4.381, 3.899], [4.793, 8.057, 3.493], [2.659, 2.766, 8.084], [6.455, 3.091, 0.638], [6.277, 6.128, 3.176], [1.236, 4.902, 3.288], [3.456, 4.156, 3.707], [8.498, 6.862, 2.88], [4.926, 7.405, 7.682], [7.749, 5.498, 7.173], [6.044, 1.636, 5.611], [5.816, 7.5, 2.668], [1.054, 6.078, 6.616], [1.876, 0.716, 5.372], [4.06, 5.352, 3.239], [6.325, 1.531, 0.705], [2.021, 4.88, 0.328], [5.191, 7.101, 6.324], [0.708, 4.703, 8.782], [5.886, 7.943, 5.448]], "H": [[4.327, 2.873, 1.741], [0.894, 0.564, 3.321], [1.171, 5.126, 6.1], [0.454, 3.366, 6.517], [8.814, 2.478, 3.002], [0.404, 6.642, 5.957], [4.258, 0.297, 6.896], [8.691, 5.991, 2.256], [2.363, 0.689, 6.344], [8.873, 0.052, 5.059], [1.779, 0.786, 8.52], [2.12, 8.664, 4.962], [3.107, 0.838, 2.744], [6.862, 8.102, 7.806], [0.882, 1.38, 7.496], [5.438, 7.347, 1.678], [5.178, 0.917, 2.352], [0.366, 8.646, 7.377], [7.358, 6.455, 6.857], [1.721, 3.022, 7.606], [7.792, 3.997, 2.009], [7.0, 0.667, 7.004], [7.98, 7.69, 5.659], [3.486, 1.861, 6.517], [2.729, 6.862, 5.612], [6.027, 8.342, 0.368], [3.09, 6.218, 7.186], [2.314, 7.758, 7.07], [2.223, 2.114, 2.096], [4.11, 7.782, 1.252], [2.944, 4.478, 6.127], [0.805, 7.528, 4.476]]}}, "structure_relaxed_by_dft": {"cubic_cell_side_angstrom": 8.923, "positions_angstrom": {"C": [[6.148, 2.637, 6.698], [4.91, 1.276, 4.972], [0.378, 0.858, 5.587], [5.103, 1.194, 8.676], [5.189, 3.571, 8.849], [3.49, 7.734, 3.366], [8.016, 7.892, 1.93], [1.736, 6.183, 3.211], [5.301, 5.443, 4.155], [8.362, 3.171, 6.209], [2.748, 6.1, 0.432], [5.407, 0.091, 4.435], [2.193, 3.883, 3.452], [3.858, 2.042, 4.608], [7.555, 6.409, 3.966], [2.802, 8.758, 2.513], [6.161, 5.268, 1.822], [0.882, 7.348, 3.41], [7.76, 1.188, 7.573], [0.011, 6.876, 8.87], [5.022, 4.705, 6.536], [6.304, 3.297, 3.242], [0.962, 7.693, 0.474], [8.785, 1.097, 0.887], [6.63, 5.99, 0.498], [6.676, 2.026, 3.268], [8.909, 3.535, 0.156], [4.161, 3.702, 1.038], [4.141, 5.965, 0.676], [5.066, 5.843, 5.664], [6.954, 0.019, 4.111], [5.016, 2.474, 7.801], [6.718, 3.899, 1.936], [6.948, 4.944, 8.262], [8.497, 2.098, 5.076], [6.173, 3.965, 5.859], [3.09, 6.447, 3.267], [2.33, 7.437, 0.481], [3.724, 2.707, 7.108], [3.826, 3.884, 6.188], [6.268, 1.047, 2.159], [2.457, 1.787, 4.581], [5.177, 6.307, 8.651], [7.018, 8.314, 8.849], [7.084, 7.617, 4.87], [7.621, 4.498, 5.901], [2.338, 6.781, 6.608], [7.517, 3.534, 8.576], [3.734, 0.604, 0.1], [6.878, 8.628, 2.612], [4.539, 8.878, 7.855], [0.369, 8.703, 1.472], [4.609, 5.082, 1.728], [3.312, 8.42, 1.067], [0.158, 0.741, 7.062], [5.455, 4.843, 7.989], [1.278, 8.67, 2.698], [7.503, 2.637, 7.314], [2.727, 3.587, 0.505], [1.669, 2.732, 4.046], [4.196, 3.439, 4.674], [7.182, 1.468, 4.585], [1.976, 2.337, 1.093], [0.231, 2.866, 3.987], [5.643, 3.954, 4.422], [7.54, 0.814, 0.087], [7.626, 7.169, 0.607], [8.062, 5.112, 4.592], [0.493, 2.345, 0.806], [0.188, 5.797, 7.836], [2.527, 1.458, 8.855], [0.045, 4.383, 3.891], [4.864, 7.925, 3.723], [2.66, 2.759, 8.097], [6.464, 3.088, 0.64], [6.297, 6.11, 3.164], [1.234, 4.905, 3.238], [3.452, 4.152, 3.677], [8.502, 6.872, 2.896], [4.938, 7.419, 7.616], [7.753, 5.488, 7.166], [6.081, 1.749, 5.563], [5.827, 7.494, 2.699], [1.011, 6.134, 6.596], [1.877, 0.704, 5.37], [4.068, 5.339, 3.229], [6.332, 1.527, 0.703], [2.019, 4.888, 0.346], [5.078, 7.069, 6.255], [0.718, 4.706, 8.772], [5.586, 7.779, 5.124]], "H": [[4.317, 2.905, 1.782], [0.962, 0.568, 3.331], [1.094, 5.211, 6.017], [0.464, 3.389, 6.511], [8.812, 2.488, 3.001], [0.341, 6.761, 6.006], [4.258, 0.318, 6.875], [8.682, 5.994, 2.28], [2.369, 0.663, 6.341], [8.856, 0.014, 5.084], [1.782, 0.766, 8.51], [2.119, 8.657, 4.939], [3.179, 0.817, 2.78], [6.901, 8.087, 7.8], [0.862, 1.43, 7.49], [5.402, 7.386, 1.727], [5.19, 0.954, 2.372], [0.408, 8.662, 7.406], [7.348, 6.436, 6.843], [1.722, 3.011, 7.615], [7.807, 3.989, 2.01], [6.986, 0.658, 7.004], [7.649, 7.714, 5.791], [3.495, 1.824, 6.546], [2.685, 6.892, 5.585], [6.029, 8.334, 0.34], [3.053, 6.165, 7.12], [2.342, 7.75, 7.089], [2.211, 2.068, 2.107], [4.197, 7.835, 1.218], [2.903, 4.456, 6.174], [0.829, 7.528, 4.483]]}}, "run_times": ["melt and quenches on learned NEPs in LAMMPS, and an anneal on PET-MAD-S 1.6, 6 runs (123 atoms): 8,880 to 9,351 s each on 4 vCPUs (AMD EPYC).", "r²SCAN+rVV10 relaxation in VASP, 6 runs (123 atoms): 275 to 713 s each on 16 vCPUs (AMD EPYC, Intel Xeon).", "r²SCAN response to a field in VASP, 2 runs (123 atoms): 958 to 2,808 s each on 16 vCPUs (AMD EPYC).", "a step, with no result: 4,890 s on 16 vCPUs (AMD EPYC).", "r²SCAN+rVV10 elastic constants in VASP, 6 runs (123 atoms): 477 to 935 s each on 16 vCPUs (AMD EPYC, Intel Xeon).", "HSE06 levels in VASP, 4 runs (123 atoms): 52 to 345 s each on 16 vCPUs (AMD EPYC, Intel Xeon).", "r²SCAN optical spectrum in VASP, 4 runs (123 atoms): 193 to 687 s each on 16 vCPUs (AMD EPYC, Intel Xeon).", "r²SCAN response to a field in VASP, with no result, 2 runs: 38 to 2,410 s each on 16 vCPUs (AMD EPYC).", "r²SCAN+rVV10 force constants in VASP (123 atoms): 808 s on 16 vCPUs (AMD EPYC)."]}